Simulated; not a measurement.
{"material": "NiSi₂ on BeTe(110)", "family": "semiconductors under one contact", "design": {"semiconductor": "BeTe", "face": "(110)", "contact": "NiSi2"}, "name": "NiSi₂ on BeTe(110)", "semiconductor": "BeTe", "semiconductor_face": "(110)", "contact": "NiSi2", "contact_structure": "fluorite type", "contact_space_group": "Fm-3m", "spin": "none, so any magnetic order is left out", "terminating_element": null, "segregated_element": null, "method": "Periodic cells of alternating semiconductor and contact, each with two interfaces and its own orientation of the contact, which takes the strain. The learned potential PET-MAD chose each cell's endings and arrangement. Our DFT code then relaxed all but the semiconductor's middle in r²SCAN (PAW, 480 eV). A barrier joins r²SCAN's Fermi level to the bulk's HSE06 band edges through the electrostatic potential in that middle, with spin–orbit coupling in the valence edge. It and the interface energy are means of the cell's two interfaces. The interface energy is against the bulk semiconductor and the strained contact, whose strain energy is the learned potential's, at the chemical potentials given, which are in the middle of any range that is left free, and against the pure element for any added atoms. That with no reservoir has each cell at the potentials that favour it least, of those that the two crystals allow. A relaxation has settled once its forces are under 0.12 eV/Å and the next step promises under 0.03 eV, or once they are under 0.35 eV/Å and two steps have gained under 0.03 eV.", "check_against_measurements": {"summary": "The calculated electron barriers were compared with 84 published values, for cleanly laid metals and a few silicides on 16 semiconductors, and their difference between two semiconductors under one contact was 0.42 eV off (root mean square), or 0.38 eV without two partly finished cases. Diamond, SiC, GaN and ZnO were then set aside, as their barriers had been 0.6 to 1.2 eV off in separate checks of changing the contact, and on the other eleven it was 0.30 eV off, against 0.58 eV for predicting none, with barriers that were 0.16 eV too low on average, and nearly 0.4 eV on ZnS, ZnTe and CdTe. The difference between two contacts on one III–V crystal was worse than predicting none, and so was that between two nitrides or other such compounds on Si or Ge. On Ge, counting a later comparison, six of the seven contacts that were calculated under 0.35 eV measure 0.49 to 0.60. The ordered alloys, InAs, GaSb, AlSb, AlP, BP, BAs, BeTe, CdSe, the polar faces of CdS, compound contacts on any of these but Si and Ge, hole barriers, interface energies and the effect of changing the face are unchecked.", "properties": {"electron barrier": {"bar": "missed, with an error in a change of 0.42 eV, against a bar of 0.40 and 1.50 for predicting no change, once two partly finished cases are counted", "least_change_taken_as_resolved": "0.45 eV"}}, "failed": {"a barrier's change between two contacts on one III–V crystal": "an error in a change of 0.22 eV, against a bar of 0.40 and 0.17 for predicting no change", "a barrier's change between two nitrides or other such compounds on Si or Ge": "an error in a change of 0.36 eV, against a bar of 0.40 and 0.26 for predicting no change"}}, "notes": ["every interface is clean and at 0 K; the search lets the outer 3 to 4 Å of each crystal mix, which for a reactive metal can take up most or all of the contact, as that may be only 11 Å thick", "the search is short and can miss the lowest arrangement, and the barriers have no image lowering or band bending", "the k-mesh is shifted to leave out the zone's centre, so states at a band's very edge aren't sampled; a negative barrier means that the Fermi level lies in the band, and its size is rough", "VASP supplied the band edges' small steps from the k-mesh to the true extrema, and the spin–orbit shift"], "caution": "Some of these results are doubtful; see the notes after them.", "electron_barrier_eV": 1.74, "hole_barrier_eV": 0.66, "hse06_band_gap_eV": 2.41, "interface_energy_J_per_m2": 1.07, "interface_energy_with_no_reservoir_J_per_m2": 1.47, "values_are": "means over the cells", "cells_without_a_result": 0, "barrier_standard_error_eV": 0.17, "barrier_standard_error_is": "from these cells' scatter", "chemical_potentials_against_the_elements_eV": {"Be": -0.47, "Te": -0.47, "Ni": -0.53, "Si": -0.26}, "cells": [{"contact_face": "(100)", "contact_strains_percent": [5.1, -0.9], "area_angstrom2": 90.6, "formula": "Be48Ni36Si60Te52", "electron_barrier_eV": 1.91, "hole_barrier_eV": 0.5, "interface_energy_J_per_m2": 1.04, "rough_electron_barriers_at_the_semiconductors_upper_and_lower_faces_from_the_field_in_its_middle_eV": [2.1, 1.71], "k_mesh": [4, 2, 1], "largest_force_eV_per_angstrom": 0.057, "relaxation_settled": true, "thickest_mixed_layer_angstrom": 0.0, "contact_atoms": 96, "contact_atoms_over_3.6_angstrom_from_the_semiconductors": 69, "structure_from_the_learned_potential": {"lattice_angstrom": [[8.005, 0.0, 0.0], [0.0, 11.32, 0.0], [-2.929, 3.166, 39.856]], "species": ["Ni", "Ni", "Ni", "Ni", "Ni", "Ni", "Si", "Si", "Si", "Si", "Si", "Si", "Si", "Si", "Si", "Si", "Si", "Si", "Ni", "Ni", "Ni", "Ni", "Ni", "Ni", "Be", "Be", "Be", "Te", "Te", "Te", "Te", "Te", "Te", "Te", "Be", "Te", "Be", "Be", "Be", "Be", "Be", "Be", "Be", "Te", "Te", "Te", "Te", "Te", "Te", "Te", "Te", "Be", "Be", "Be", "Be", "Te", "Te", "Te", "Te", "Be", "Be", "Be", "Be", "Te", "Te", "Te", "Te", "Be", "Be", "Be", "Be", "Te", "Te", "Te", "Te", "Be", "Be", "Be", "Be", "Te", "Te", "Te", "Te", "Be", "Be", "Be", "Be", "Te", "Te", "Te", "Te", "Be", "Be", "Be", "Be", "Te", "Te", "Te", "Te", "Be", "Be", "Be", "Be", "Te", "Te", "Te", "Te", "Be", "Be", "Be", "Be", "Be", "Be", "Te", "Te", "Be", "Be", "Te", "Te", "Te", "Te", "Te", "Te", "Be", "Ni", "Ni", "Ni", "Ni", "Ni", "Ni", "Si", "Si", "Si", "Si", "Si", "Si", "Si", "Si", "Si", "Si", "Si", "Si", "Ni", "Ni", "Ni", "Ni", "Ni", "Ni", "Si", "Si", "Si", "Si", "Si", "Si", "Si", "Si", "Si", "Si", "Si", "Si", "Ni", "Ni", "Ni", "Ni", "Ni", "Ni", "Si", "Si", "Si", "Si", "Si", "Si", "Si", "Si", "Si", "Si", "Si", "Si", "Ni", "Ni", "Ni", "Ni", "Ni", "Ni", "Si", "Si", "Si", "Si", "Si", "Si", "Si", "Si", "Si", "Si", "Si", "Si"], "cartesian_positions_angstrom": [[0.952, 4.377, -16.226], [4.942, 4.386, -16.222], [0.863, 8.188, -16.175], [0.931, 0.648, -16.162], [4.907, 8.191, -16.175], [4.923, 0.649, -16.153], [2.945, 4.38, -14.998], [6.952, 4.43, -14.976], [2.889, 8.096, -14.858], [6.943, 0.686, -14.794], [4.757, 10.076, -14.796], [0.76, 10.085, -14.792], [2.913, 0.629, -14.771], [6.882, 8.146, -14.786], [0.998, 6.284, -14.752], [5.024, 6.29, -14.749], [1.086, 2.502, -14.694], [5.097, 2.514, -14.689], [3.034, 6.188, -13.717], [7.023, 6.26, -13.67], [3.094, 2.567, -13.647], [7.105, 2.601, -13.635], [2.7, 9.976, -13.628], [6.701, 10.095, -13.613], [6.671, 8.128, -12.254], [1.434, 2.908, -12.13], [5.457, 2.921, -12.111], [4.635, 9.789, -11.99], [0.591, 9.774, -11.909], [3.488, 4.424, -11.914], [7.491, 4.459, -11.905], [1.978, 1.452, -10.13], [5.979, 1.473, -10.111], [2.009, 7.098, -10.006], [4.074, 11.345, -10.06], [6.065, 7.083, -9.996], [0.037, 11.355, -10.065], [3.959, 5.775, -9.771], [0.044, 5.742, -9.712], [1.972, 8.48, -8.022], [2.027, 2.791, -8.031], [6.016, 2.795, -8.019], [5.987, 8.537, -8.007], [3.972, 9.936, -8.046], [7.985, 9.947, -8.037], [4.032, 4.204, -7.967], [0.023, 4.172, -7.937], [6.004, 7.075, -6.004], [6.004, 1.415, -6.004], [2.001, 7.075, -6.004], [2.001, 1.415, -6.004], [0.0, 0.0, -6.004], [0.0, 5.66, -6.004], [4.002, 0.0, -6.004], [4.002, 5.66, -6.004], [0.0, 9.905, -4.002], [0.0, 4.245, -4.002], [4.002, 9.905, -4.002], [4.002, 4.245, -4.002], [2.001, 2.83, -4.002], [2.001, 8.49, -4.002], [6.004, 2.83, -4.002], [6.004, 8.49, -4.002], [2.001, 1.415, -2.001], [2.001, 7.075, -2.001], [6.004, 1.415, -2.001], [6.004, 7.075, -2.001], [4.002, 5.66, -2.001], [4.002, 0.0, -2.001], [0.0, 5.66, -2.001], [0.0, 0.0, -2.001], [4.002, 4.245, 0.0], [4.002, 9.905, 0.0], [0.0, 4.245, 0.0], [0.0, 9.905, 0.0], [6.004, 8.49, 0.0], [6.004, 2.83, 0.0], [2.001, 8.49, 0.0], [2.001, 2.83, 0.0], [6.004, 7.075, 2.001], [6.004, 1.415, 2.001], [2.001, 7.075, 2.001], [2.001, 1.415, 2.001], [0.0, 0.0, 2.001], [0.0, 5.66, 2.001], [4.002, 0.0, 2.001], [4.002, 5.66, 2.001], [0.0, 9.905, 4.002], [0.0, 4.245, 4.002], [4.002, 9.905, 4.002], [4.002, 4.245, 4.002], [2.001, 2.83, 4.002], [2.001, 8.49, 4.002], [6.004, 2.83, 4.002], [6.004, 8.49, 4.002], [2.001, 1.415, 6.004], [2.001, 7.075, 6.004], [6.004, 1.415, 6.004], [6.004, 7.075, 6.004], [4.002, 5.66, 6.004], [4.002, 0.0, 6.004], [0.0, 5.66, 6.004], [0.0, 0.0, 6.004], [7.995, 9.797, 7.996], [4.008, 9.796, 7.995], [4.003, 4.347, 8.012], [7.999, 4.347, 8.012], [1.998, 2.97, 7.906], [6.0, 2.923, 7.915], [6.001, 8.38, 8.153], [1.998, 8.392, 8.16], [4.068, 11.47, 9.729], [7.926, 11.471, 9.731], [1.995, 1.389, 9.712], [5.996, 1.522, 9.808], [3.983, 5.681, 10.111], [0.011, 5.679, 10.113], [1.997, 7.072, 10.402], [6.0, 7.045, 10.419], [3.997, 3.764, 11.767], [7.994, 3.763, 11.766], [3.999, 10.358, 11.88], [7.993, 10.356, 11.88], [2.001, 2.111, 11.988], [1.984, 7.611, 13.192], [5.986, 7.562, 13.195], [1.994, 11.274, 13.289], [5.995, 11.16, 13.346], [5.997, 3.797, 13.392], [1.994, 3.889, 13.393], [3.984, 7.577, 14.339], [7.991, 7.577, 14.338], [1.994, 1.876, 14.454], [7.998, 11.335, 14.476], [3.992, 11.336, 14.477], [5.996, 1.823, 14.489], [5.994, 5.756, 14.508], [1.991, 5.809, 14.517], [4.005, 3.858, 14.525], [7.988, 3.856, 14.525], [1.991, 9.389, 14.567], [5.993, 9.314, 14.6], [0.014, 1.913, 15.835], [3.979, 1.914, 15.835], [3.994, 9.443, 15.875], [7.997, 9.444, 15.875], [3.998, 5.743, 15.869], [7.992, 5.742, 15.868], [5.996, 9.452, 17.119], [5.997, 5.715, 17.094], [6.0, 1.906, 17.055], [1.994, 9.456, 17.11], [1.993, 5.713, 17.093], [1.998, 1.909, 17.074], [3.992, 11.35, 17.171], [3.993, 7.588, 17.182], [3.993, 3.817, 17.157], [8.004, 11.349, 17.171], [7.994, 7.588, 17.181], [8.002, 3.817, 17.157], [1.991, 7.578, 18.479], [1.996, 3.8, 18.436], [1.998, 11.351, 18.462], [5.996, 7.579, 18.484], [6.001, 3.794, 18.426], [5.999, 11.359, 18.451], [3.994, 7.573, 19.738], [4.001, 3.796, 19.713], [4.0, 11.357, 19.737], [7.998, 7.578, 19.738], [8.001, 3.789, 19.717], [8.001, 11.357, 19.734], [1.99, 9.47, 19.81], [1.996, 5.676, 19.793], [1.998, 1.923, 19.798], [5.992, 9.475, 19.808], [5.996, 5.672, 19.789], [6.002, 1.923, 19.799], [8.0, 5.664, 21.056], [8.005, 1.919, 21.088], [7.99, 9.475, 21.088], [3.996, 5.665, 21.064], [4.002, 1.928, 21.077], [3.992, 9.467, 21.08], [1.997, 5.664, 22.354], [2.002, 1.929, 22.369], [1.997, 9.47, 22.379], [6.006, 5.662, 22.348], [5.995, 1.924, 22.372], [5.991, 9.467, 22.384], [8.021, 7.558, 22.373], [8.001, 3.803, 22.464], [7.968, 11.354, 22.453], [4.018, 7.56, 22.387], [3.996, 3.803, 22.464], [3.967, 11.357, 22.439]]}, "structure_relaxed_in_r2scan": {"lattice_angstrom": [[8.005, 0.0, 0.0], [0.0, 11.32, 0.0], [-2.935, 3.174, 39.824]], "species": ["Ni", "Ni", "Ni", "Ni", "Ni", "Ni", "Si", "Si", "Si", "Si", "Si", "Si", "Si", "Si", "Si", "Si", "Si", "Si", "Ni", "Ni", "Ni", "Ni", "Ni", "Ni", "Be", "Be", "Be", "Te", "Te", "Te", "Te", "Te", "Te", "Te", "Be", "Te", "Be", "Be", "Be", "Be", "Be", "Be", "Be", "Te", "Te", "Te", "Te", "Te", "Te", "Te", "Te", "Be", "Be", "Be", "Be", "Te", "Te", "Te", "Te", "Be", "Be", "Be", "Be", "Te", "Te", "Te", "Te", "Be", "Be", "Be", "Be", "Te", "Te", "Te", "Te", "Be", "Be", "Be", "Be", "Te", "Te", "Te", "Te", "Be", "Be", "Be", "Be", "Te", "Te", "Te", "Te", "Be", "Be", "Be", "Be", "Te", "Te", "Te", "Te", "Be", "Be", "Be", "Be", "Te", "Te", "Te", "Te", "Be", "Be", "Be", "Be", "Be", "Be", "Te", "Te", "Be", "Be", "Te", "Te", "Te", "Te", "Te", "Te", "Be", "Ni", "Ni", "Ni", "Ni", "Ni", "Ni", "Si", "Si", "Si", "Si", "Si", "Si", "Si", "Si", "Si", "Si", "Si", "Si", "Ni", "Ni", "Ni", "Ni", "Ni", "Ni", "Si", "Si", "Si", "Si", "Si", "Si", "Si", "Si", "Si", "Si", "Si", "Si", "Ni", "Ni", "Ni", "Ni", "Ni", "Ni", "Si", "Si", "Si", "Si", "Si", "Si", "Si", "Si", "Si", "Si", "Si", "Si", "Ni", "Ni", "Ni", "Ni", "Ni", "Ni", "Si", "Si", "Si", "Si", "Si", "Si", "Si", "Si", "Si", "Si", "Si", "Si"], "cartesian_positions_angstrom": [[0.954, 4.361, -16.224], [4.922, 4.379, -16.216], [0.865, 8.183, -16.176], [0.926, 0.625, -16.163], [4.92, 8.189, -16.174], [4.925, 0.631, -16.157], [2.93, 4.365, -14.974], [6.942, 4.408, -14.969], [2.891, 8.107, -14.847], [6.938, 0.679, -14.791], [4.768, 10.07, -14.8], [0.75, 10.071, -14.79], [2.914, 0.618, -14.776], [6.884, 8.158, -14.762], [0.999, 6.275, -14.76], [5.028, 6.288, -14.753], [1.07, 2.487, -14.693], [5.08, 2.503, -14.687], [3.046, 6.173, -13.689], [7.028, 6.242, -13.679], [3.073, 2.551, -13.655], [7.088, 2.6, -13.635], [2.692, 9.985, -13.614], [6.692, 10.097, -13.581], [6.669, 8.106, -12.26], [1.448, 2.91, -12.145], [5.486, 2.936, -12.109], [4.614, 9.792, -11.983], [0.598, 9.768, -11.906], [3.527, 4.411, -11.905], [7.541, 4.46, -11.875], [1.971, 1.459, -10.124], [5.977, 1.47, -10.109], [2.003, 7.105, -9.98], [4.061, 11.362, -10.049], [6.065, 7.097, -9.987], [0.037, 11.36, -10.062], [3.965, 5.793, -9.787], [0.037, 5.741, -9.733], [1.976, 8.487, -8.011], [2.02, 2.801, -8.029], [6.011, 2.798, -8.02], [5.993, 8.541, -8.004], [3.973, 9.934, -8.041], [7.991, 9.946, -8.031], [4.028, 4.213, -7.978], [0.012, 4.182, -7.943], [6.004, 7.075, -6.004], [6.004, 1.415, -6.004], [2.001, 7.075, -6.004], [2.001, 1.415, -6.004], [0.0, 0.0, -6.004], [0.0, 5.66, -6.004], [4.002, 0.0, -6.004], [4.002, 5.66, -6.004], [0.0, 9.905, -4.002], [0.0, 4.245, -4.002], [4.002, 9.905, -4.002], [4.002, 4.245, -4.002], [2.001, 2.83, -4.002], [2.001, 8.49, -4.002], [6.004, 2.83, -4.002], [6.004, 8.49, -4.002], [2.001, 1.415, -2.001], [2.001, 7.075, -2.001], [6.004, 1.415, -2.001], [6.004, 7.075, -2.001], [4.002, 5.66, -2.001], [4.002, 0.0, -2.001], [0.0, 5.66, -2.001], [0.0, 0.0, -2.001], [4.002, 4.245, 0.0], [4.002, 9.905, 0.0], [0.0, 4.245, 0.0], [0.0, 9.905, 0.0], [6.004, 8.49, 0.0], [6.004, 2.83, 0.0], [2.001, 8.49, 0.0], [2.001, 2.83, 0.0], [6.004, 7.075, 2.001], [6.004, 1.415, 2.001], [2.001, 7.075, 2.001], [2.001, 1.415, 2.001], [0.0, 0.0, 2.001], [0.0, 5.66, 2.001], [4.002, 0.0, 2.001], [4.002, 5.66, 2.001], [0.0, 9.905, 4.002], [0.0, 4.245, 4.002], [4.002, 9.905, 4.002], [4.002, 4.245, 4.002], [2.001, 2.83, 4.002], [2.001, 8.49, 4.002], [6.004, 2.83, 4.002], [6.004, 8.49, 4.002], [2.001, 1.415, 6.004], [2.001, 7.075, 6.004], [6.004, 1.415, 6.004], [6.004, 7.075, 6.004], [4.002, 5.66, 6.004], [4.002, 0.0, 6.004], [0.0, 5.66, 6.004], [0.0, 0.0, 6.004], [7.992, 9.812, 7.998], [4.008, 9.812, 7.998], [4.001, 4.34, 8.001], [7.998, 4.34, 8.001], [1.997, 2.967, 7.911], [6.0, 2.932, 7.901], [6.0, 8.388, 8.149], [1.998, 8.403, 8.155], [4.066, 11.485, 9.728], [7.925, 11.484, 9.731], [1.993, 1.404, 9.73], [5.996, 1.539, 9.791], [3.982, 5.69, 10.097], [0.009, 5.691, 10.097], [1.995, 7.079, 10.377], [5.997, 7.054, 10.386], [4.012, 3.799, 11.767], [7.98, 3.802, 11.769], [4.0, 10.382, 11.89], [7.989, 10.378, 11.89], [1.996, 2.08, 12.027], [1.995, 7.558, 13.203], [5.996, 7.538, 13.216], [1.993, 11.263, 13.309], [5.996, 11.156, 13.363], [5.994, 3.782, 13.397], [1.993, 3.862, 13.386], [3.99, 7.556, 14.341], [8.001, 7.556, 14.34], [1.993, 1.873, 14.47], [8.004, 11.325, 14.505], [3.988, 11.323, 14.505], [5.996, 1.819, 14.5], [5.995, 5.725, 14.519], [1.993, 5.773, 14.541], [3.997, 3.824, 14.561], [7.993, 3.824, 14.56], [1.994, 9.365, 14.567], [5.996, 9.315, 14.606], [0.017, 1.891, 15.871], [3.971, 1.89, 15.868], [3.992, 9.426, 15.905], [8.001, 9.427, 15.904], [3.996, 5.721, 15.901], [7.994, 5.721, 15.898], [5.997, 9.438, 17.146], [5.996, 5.699, 17.124], [5.996, 1.889, 17.073], [1.994, 9.435, 17.14], [1.992, 5.699, 17.129], [1.996, 1.884, 17.102], [3.988, 11.329, 17.18], [3.989, 7.567, 17.197], [3.992, 3.798, 17.159], [8.006, 11.328, 17.181], [7.993, 7.567, 17.194], [7.998, 3.8, 17.16], [1.985, 7.567, 18.501], [1.995, 3.78, 18.442], [1.997, 11.335, 18.479], [5.992, 7.566, 18.499], [5.994, 3.776, 18.434], [5.999, 11.347, 18.461], [3.991, 7.565, 19.745], [3.996, 3.787, 19.718], [4.001, 11.34, 19.739], [7.991, 7.57, 19.748], [7.996, 3.778, 19.717], [7.998, 11.344, 19.739], [1.984, 9.457, 19.803], [1.99, 5.659, 19.779], [1.995, 1.91, 19.784], [5.988, 9.464, 19.796], [5.99, 5.657, 19.773], [6.0, 1.911, 19.783], [7.989, 5.648, 21.029], [8.003, 1.912, 21.065], [7.983, 9.473, 21.073], [3.987, 5.659, 21.047], [4.0, 1.916, 21.052], [3.99, 9.46, 21.062], [1.983, 5.661, 22.339], [2.001, 1.923, 22.347], [1.994, 9.471, 22.366], [6.0, 5.654, 22.33], [5.991, 1.916, 22.349], [5.985, 9.463, 22.374], [8.011, 7.55, 22.338], [7.995, 3.798, 22.43], [7.967, 11.348, 22.425], [4.008, 7.555, 22.36], [3.992, 3.796, 22.429], [3.966, 11.345, 22.409]]}}, {"contact_face": "(100)", "contact_strains_percent": [5.1, -0.9], "area_angstrom2": 90.6, "formula": "Be49Ni38Si60Te52", "electron_barrier_eV": 1.92, "hole_barrier_eV": 0.49, "interface_energy_J_per_m2": 1.11, "rough_electron_barriers_at_the_semiconductors_upper_and_lower_faces_from_the_field_in_its_middle_eV": [1.79, 2.05], "k_mesh": [6, 2, 1], "largest_force_eV_per_angstrom": 0.05, "relaxation_settled": true, "thickest_mixed_layer_angstrom": 0.0, "contact_atoms": 98, "contact_atoms_over_3.6_angstrom_from_the_semiconductors": 66, "structure_from_the_learned_potential": {"lattice_angstrom": [[0.0, 5.66, 0.0], [-16.009, 0.0, 0.0], [-0.296, 2.775, 40.326]], "species": ["Ni", "Ni", "Ni", "Ni", "Ni", "Ni", "Si", "Si", "Si", "Si", "Si", "Si", "Si", "Si", "Si", "Si", "Si", "Si", "Ni", "Ni", "Ni", "Ni", "Ni", "Ni", "Ni", "Te", "Be", "Be", "Te", "Te", "Te", "Te", "Te", "Te", "Be", "Te", "Be", "Be", "Be", "Be", "Be", "Be", "Be", "Te", "Te", "Te", "Te", "Te", "Te", "Te", "Te", "Be", "Be", "Be", "Be", "Te", "Te", "Te", "Te", "Be", "Be", "Be", "Be", "Te", "Te", "Te", "Te", "Be", "Be", "Be", "Be", "Te", "Te", "Te", "Te", "Be", "Be", "Be", "Be", "Te", "Te", "Te", "Te", "Be", "Be", "Be", "Be", "Te", "Te", "Te", "Te", "Be", "Be", "Be", "Be", "Te", "Te", "Te", "Te", "Be", "Be", "Be", "Be", "Te", "Te", "Te", "Te", "Be", "Be", "Be", "Be", "Be", "Be", "Be", "Te", "Be", "Te", "Te", "Te", "Te", "Te", "Te", "Te", "Be", "Be", "Be", "Ni", "Ni", "Ni", "Ni", "Ni", "Ni", "Ni", "Si", "Si", "Si", "Si", "Si", "Si", "Si", "Si", "Si", "Si", "Si", "Si", "Ni", "Ni", "Ni", "Ni", "Ni", "Ni", "Si", "Si", "Si", "Si", "Si", "Si", "Si", "Si", "Si", "Si", "Si", "Si", "Ni", "Ni", "Ni", "Ni", "Ni", "Ni", "Si", "Si", "Si", "Si", "Si", "Si", "Si", "Si", "Si", "Si", "Si", "Si", "Ni", "Ni", "Ni", "Ni", "Ni", "Ni", "Si", "Si", "Si", "Si", "Si", "Si", "Si", "Si", "Si", "Si", "Si", "Si"], "cartesian_positions_angstrom": [[-3.994, 3.337, -16.309], [-6.641, 0.51, -16.287], [-1.353, 0.508, -16.288], [-12.007, 0.481, -16.218], [-14.77, 3.294, -16.239], [-9.237, 3.296, -16.235], [-5.314, 4.757, -14.983], [-2.682, 4.761, -14.984], [-13.399, 4.604, -14.898], [-10.613, 4.602, -14.897], [-7.912, 4.722, -14.915], [-0.086, 4.715, -14.917], [-5.301, 1.907, -14.894], [-2.695, 1.903, -14.894], [-10.547, 1.902, -14.797], [-13.466, 1.899, -14.8], [-7.915, 1.894, -14.769], [-0.086, 1.898, -14.77], [-3.999, 0.448, -13.781], [-12.009, 3.164, -13.711], [-9.275, 0.41, -13.738], [-14.738, 0.408, -13.737], [-12.005, 0.319, -13.717], [-6.479, 3.381, -13.65], [-1.523, 3.381, -13.645], [-3.993, 4.146, -12.2], [-10.182, 2.85, -12.029], [-13.829, 2.852, -12.024], [-8.245, 4.364, -12.047], [-15.763, 4.366, -12.045], [-12.004, 4.452, -11.615], [-5.982, 1.446, -10.159], [-2.016, 1.447, -10.156], [-9.972, 1.478, -9.992], [-3.999, 5.687, -10.037], [-14.036, 1.478, -9.99], [-7.918, 5.731, -9.953], [-0.083, 5.733, -9.951], [-12.004, 0.219, -9.671], [-5.97, 2.754, -8.089], [-2.032, 2.754, -8.087], [-9.958, 2.878, -7.976], [-14.053, 2.879, -7.975], [-4.0, 4.224, -8.043], [-7.964, 4.25, -8.013], [-0.036, 4.251, -8.012], [-12.004, 4.24, -7.926], [-14.008, 1.415, -6.004], [-10.006, 1.415, -6.004], [-6.004, 1.415, -6.004], [-2.001, 1.415, -6.004], [-12.007, 0.0, -6.004], [-8.005, 0.0, -6.004], [-4.002, 0.0, -6.004], [0.0, 0.0, -6.004], [-12.007, 4.245, -4.002], [-8.005, 4.245, -4.002], [-4.002, 4.245, -4.002], [0.0, 4.245, -4.002], [-10.006, 2.83, -4.002], [-6.004, 2.83, -4.002], [-2.001, 2.83, -4.002], [-14.008, 2.83, -4.002], [-10.006, 1.415, -2.001], [-6.004, 1.415, -2.001], [-2.001, 1.415, -2.001], [-14.008, 1.415, -2.001], [-8.005, 0.0, -2.001], [-4.002, 0.0, -2.001], [0.0, 0.0, -2.001], [-12.007, 0.0, -2.001], [-8.005, 4.245, 0.0], [-4.002, 4.245, 0.0], [0.0, 4.245, 0.0], [-12.007, 4.245, 0.0], [-6.004, 2.83, 0.0], [-2.001, 2.83, 0.0], [-14.008, 2.83, 0.0], [-10.006, 2.83, 0.0], [-6.004, 1.415, 2.001], [-2.001, 1.415, 2.001], [-14.008, 1.415, 2.001], [-10.006, 1.415, 2.001], [-4.002, 0.0, 2.001], [0.0, 0.0, 2.001], [-12.007, 0.0, 2.001], [-8.005, 0.0, 2.001], [-4.002, 4.245, 4.002], [0.0, 4.245, 4.002], [-12.007, 4.245, 4.002], [-8.005, 4.245, 4.002], [-2.001, 2.83, 4.002], [-14.008, 2.83, 4.002], [-10.006, 2.83, 4.002], [-6.004, 2.83, 4.002], [-2.001, 1.415, 6.004], [-14.008, 1.415, 6.004], [-10.006, 1.415, 6.004], [-6.004, 1.415, 6.004], [0.0, 0.0, 6.004], [-12.007, 0.0, 6.004], [-8.005, 0.0, 6.004], [-4.002, 0.0, 6.004], [-12.017, 4.231, 7.925], [-0.034, 4.243, 7.99], [-3.993, 4.208, 8.007], [-7.976, 4.259, 8.048], [-14.062, 2.862, 7.974], [-9.98, 2.867, 7.989], [-2.006, 2.754, 8.049], [-5.98, 2.789, 8.089], [-12.051, 0.189, 9.684], [-0.092, 5.688, 9.944], [-3.868, 5.629, 9.975], [-14.076, 1.457, 9.981], [-8.009, 5.692, 10.046], [-10.03, 1.473, 10.014], [-1.993, 1.452, 10.096], [-5.947, 1.351, 10.186], [-12.177, 4.441, 11.641], [-15.875, 4.306, 12.038], [-3.776, 4.194, 12.046], [-8.435, 4.374, 12.085], [-13.961, 2.785, 12.048], [-10.356, 2.851, 12.039], [-5.434, 2.376, 12.404], [-1.704, 3.368, 13.612], [-9.619, 0.382, 13.772], [-12.283, 0.287, 13.754], [-12.239, 3.13, 13.722], [-4.314, 0.393, 13.738], [-14.975, 0.37, 13.753], [-6.994, 3.289, 13.824], [-0.348, 1.855, 14.771], [-5.632, 1.838, 14.794], [-13.725, 1.881, 14.804], [-2.972, 1.856, 14.802], [-10.861, 1.859, 14.879], [-8.288, 1.796, 14.9], [-0.342, 4.684, 14.922], [-13.668, 4.55, 14.914], [-5.652, 4.703, 14.927], [-10.906, 4.554, 14.958], [-2.98, 4.709, 14.946], [-8.286, 4.716, 15.025], [-15.035, 3.244, 16.253], [-12.297, 0.426, 16.26], [-4.288, 3.251, 16.252], [-1.633, 0.458, 16.265], [-6.94, 0.463, 16.332], [-9.592, 3.238, 16.346], [-5.619, 4.664, 17.533], [-2.959, 1.859, 17.505], [-10.976, 4.672, 17.546], [-8.287, 1.829, 17.572], [-0.301, 4.694, 17.54], [-13.646, 1.838, 17.497], [-8.291, 4.693, 17.594], [-5.612, 1.879, 17.54], [-13.645, 4.658, 17.513], [-10.978, 1.822, 17.537], [-2.955, 4.679, 17.53], [-0.299, 1.832, 17.518], [-9.655, 0.422, 18.886], [-6.962, 3.272, 18.882], [-14.952, 0.422, 18.854], [-12.317, 3.254, 18.848], [-4.284, 0.433, 18.844], [-1.618, 3.265, 18.848], [-5.621, 1.845, 20.147], [-2.951, 4.683, 20.148], [-10.987, 1.84, 20.187], [-8.31, 4.67, 20.192], [-0.278, 1.85, 20.152], [-13.627, 4.674, 20.188], [-8.309, 1.853, 20.175], [-5.623, 4.694, 20.156], [-13.627, 1.83, 20.177], [-10.987, 4.664, 20.199], [-2.953, 1.852, 20.14], [-0.278, 4.668, 20.167], [-9.652, 3.251, 21.498], [-6.964, 0.438, 21.461], [-14.954, 3.25, 21.489], [-12.305, 0.422, 21.54], [-4.288, 3.272, 21.451], [-1.618, 0.434, 21.45], [-5.62, 4.692, 22.778], [-2.953, 1.857, 22.748], [-10.954, 4.664, 22.867], [-8.279, 1.856, 22.785], [-0.307, 4.664, 22.798], [-13.65, 1.831, 22.847], [-8.282, 4.665, 22.806], [-5.627, 1.862, 22.754], [-13.65, 4.659, 22.862], [-10.955, 1.828, 22.852], [-2.961, 4.694, 22.776], [-0.309, 1.854, 22.779]]}, "structure_relaxed_in_r2scan": {"lattice_angstrom": [[0.0, 5.66, 0.0], [-16.009, 0.0, 0.0], [-0.298, 2.793, 40.293]], "species": ["Ni", "Ni", "Ni", "Ni", "Ni", "Ni", "Si", "Si", "Si", "Si", "Si", "Si", "Si", "Si", "Si", "Si", "Si", "Si", "Ni", "Ni", "Ni", "Ni", "Ni", "Ni", "Ni", "Te", "Be", "Be", "Te", "Te", "Te", "Te", "Te", "Te", "Be", "Te", "Be", "Be", "Be", "Be", "Be", "Be", "Be", "Te", "Te", "Te", "Te", "Te", "Te", "Te", "Te", "Be", "Be", "Be", "Be", "Te", "Te", "Te", "Te", "Be", "Be", "Be", "Be", "Te", "Te", "Te", "Te", "Be", "Be", "Be", "Be", "Te", "Te", "Te", "Te", "Be", "Be", "Be", "Be", "Te", "Te", "Te", "Te", "Be", "Be", "Be", "Be", "Te", "Te", "Te", "Te", "Be", "Be", "Be", "Be", "Te", "Te", "Te", "Te", "Be", "Be", "Be", "Be", "Te", "Te", "Te", "Te", "Be", "Be", "Be", "Be", "Be", "Be", "Be", "Te", "Be", "Te", "Te", "Te", "Te", "Te", "Te", "Te", "Be", "Be", "Be", "Ni", "Ni", "Ni", "Ni", "Ni", "Ni", "Ni", "Si", "Si", "Si", "Si", "Si", "Si", "Si", "Si", "Si", "Si", "Si", "Si", "Ni", "Ni", "Ni", "Ni", "Ni", "Ni", "Si", "Si", "Si", "Si", "Si", "Si", "Si", "Si", "Si", "Si", "Si", "Si", "Ni", "Ni", "Ni", "Ni", "Ni", "Ni", "Si", "Si", "Si", "Si", "Si", "Si", "Si", "Si", "Si", "Si", "Si", "Si", "Ni", "Ni", "Ni", "Ni", "Ni", "Ni", "Si", "Si", "Si", "Si", "Si", "Si", "Si", "Si", "Si", "Si", "Si", "Si"], "cartesian_positions_angstrom": [[-3.994, 3.328, -16.302], [-6.647, 0.486, -16.304], [-1.351, 0.482, -16.292], [-12.008, 0.47, -16.226], [-14.793, 3.279, -16.218], [-9.22, 3.282, -16.216], [-5.313, 4.756, -14.966], [-2.69, 4.753, -14.958], [-13.388, 4.604, -14.895], [-10.628, 4.604, -14.895], [-7.896, 4.702, -14.887], [-0.105, 4.696, -14.883], [-5.309, 1.89, -14.89], [-2.692, 1.888, -14.884], [-10.5, 1.895, -14.765], [-13.513, 1.894, -14.768], [-7.89, 1.868, -14.75], [-0.112, 1.871, -14.745], [-4.005, 0.441, -13.744], [-12.008, 3.14, -13.739], [-9.265, 0.373, -13.725], [-14.747, 0.372, -13.724], [-12.006, 0.375, -13.728], [-6.459, 3.367, -13.633], [-1.545, 3.365, -13.622], [-3.985, 4.113, -12.197], [-10.185, 2.854, -12.044], [-13.826, 2.856, -12.041], [-8.233, 4.34, -12.032], [-15.776, 4.342, -12.028], [-12.004, 4.48, -11.668], [-5.98, 1.444, -10.134], [-2.016, 1.447, -10.13], [-9.983, 1.486, -9.996], [-3.996, 5.708, -9.99], [-14.026, 1.487, -9.994], [-7.93, 5.746, -9.939], [-0.068, 5.747, -9.936], [-12.004, 0.223, -9.682], [-5.975, 2.76, -8.074], [-2.026, 2.762, -8.072], [-9.966, 2.878, -7.978], [-14.044, 2.878, -7.976], [-4.001, 4.216, -8.04], [-7.971, 4.249, -8.014], [-0.03, 4.249, -8.012], [-12.005, 4.245, -7.936], [-14.008, 1.415, -6.004], [-10.006, 1.415, -6.004], [-6.004, 1.415, -6.004], [-2.001, 1.415, -6.004], [-12.007, 0.0, -6.004], [-8.005, 0.0, -6.004], [-4.002, 0.0, -6.004], [0.0, 0.0, -6.004], [-12.007, 4.245, -4.002], [-8.005, 4.245, -4.002], [-4.002, 4.245, -4.002], [0.0, 4.245, -4.002], [-10.006, 2.83, -4.002], [-6.004, 2.83, -4.002], [-2.001, 2.83, -4.002], [-14.008, 2.83, -4.002], [-10.006, 1.415, -2.001], [-6.004, 1.415, -2.001], [-2.001, 1.415, -2.001], [-14.008, 1.415, -2.001], [-8.005, 0.0, -2.001], [-4.002, 0.0, -2.001], [0.0, 0.0, -2.001], [-12.007, 0.0, -2.001], [-8.005, 4.245, 0.0], [-4.002, 4.245, 0.0], [0.0, 4.245, 0.0], [-12.007, 4.245, 0.0], [-6.004, 2.83, 0.0], [-2.001, 2.83, 0.0], [-14.008, 2.83, 0.0], [-10.006, 2.83, 0.0], [-6.004, 1.415, 2.001], [-2.001, 1.415, 2.001], [-14.008, 1.415, 2.001], [-10.006, 1.415, 2.001], [-4.002, 0.0, 2.001], [0.0, 0.0, 2.001], [-12.007, 0.0, 2.001], [-8.005, 0.0, 2.001], [-4.002, 4.245, 4.002], [0.0, 4.245, 4.002], [-12.007, 4.245, 4.002], [-8.005, 4.245, 4.002], [-2.001, 2.83, 4.002], [-14.008, 2.83, 4.002], [-10.006, 2.83, 4.002], [-6.004, 2.83, 4.002], [-2.001, 1.415, 6.004], [-14.008, 1.415, 6.004], [-10.006, 1.415, 6.004], [-6.004, 1.415, 6.004], [0.0, 0.0, 6.004], [-12.007, 0.0, 6.004], [-8.005, 0.0, 6.004], [-4.002, 0.0, 6.004], [-12.013, 4.244, 7.94], [-0.022, 4.245, 7.992], [-3.989, 4.212, 8.006], [-7.976, 4.268, 8.054], [-14.049, 2.865, 7.974], [-9.982, 2.874, 7.99], [-1.998, 2.765, 8.039], [-5.976, 2.802, 8.078], [-12.04, 0.198, 9.704], [-0.072, 5.711, 9.93], [-3.859, 5.654, 9.953], [-14.057, 1.472, 9.985], [-8.003, 5.721, 10.038], [-10.03, 1.49, 10.017], [-1.978, 1.464, 10.076], [-5.932, 1.368, 10.167], [-12.16, 4.462, 11.693], [-15.883, 4.299, 12.019], [-3.759, 4.209, 12.024], [-8.407, 4.376, 12.082], [-13.957, 2.813, 12.054], [-10.329, 2.878, 12.034], [-5.4, 2.402, 12.381], [-1.721, 3.359, 13.583], [-9.584, 0.346, 13.779], [-12.28, 0.327, 13.777], [-12.246, 3.11, 13.761], [-4.334, 0.383, 13.752], [-14.994, 0.341, 13.749], [-6.98, 3.261, 13.84], [-0.375, 1.844, 14.752], [-5.623, 1.833, 14.823], [-13.771, 1.869, 14.79], [-2.97, 1.844, 14.799], [-10.823, 1.844, 14.865], [-8.275, 1.793, 14.918], [-0.357, 4.655, 14.898], [-13.668, 4.556, 14.919], [-5.651, 4.687, 14.946], [-10.908, 4.556, 14.964], [-2.984, 4.684, 14.933], [-8.287, 4.672, 15.027], [-15.057, 3.234, 16.248], [-12.3, 0.425, 16.275], [-4.276, 3.239, 16.264], [-1.63, 0.434, 16.267], [-6.964, 0.435, 16.342], [-9.602, 3.231, 16.366], [-5.619, 4.65, 17.535], [-2.96, 1.835, 17.507], [-10.982, 4.669, 17.547], [-8.299, 1.81, 17.578], [-0.306, 4.686, 17.542], [-13.657, 1.836, 17.489], [-8.299, 4.682, 17.613], [-5.616, 1.858, 17.539], [-13.659, 4.651, 17.499], [-10.985, 1.816, 17.541], [-2.951, 4.665, 17.531], [-0.299, 1.805, 17.512], [-9.678, 0.418, 18.906], [-6.959, 3.247, 18.882], [-14.947, 0.416, 18.862], [-12.333, 3.253, 18.847], [-4.284, 0.422, 18.85], [-1.613, 3.236, 18.85], [-5.62, 1.833, 20.144], [-2.948, 4.67, 20.139], [-11.004, 1.844, 20.184], [-8.317, 4.652, 20.181], [-0.274, 1.837, 20.148], [-13.63, 4.676, 20.188], [-8.319, 1.845, 20.174], [-5.628, 4.684, 20.15], [-13.63, 1.827, 20.173], [-11.006, 4.661, 20.198], [-2.957, 1.838, 20.136], [-0.278, 4.651, 20.155], [-9.669, 3.249, 21.475], [-6.972, 0.416, 21.438], [-14.953, 3.248, 21.469], [-12.315, 0.427, 21.538], [-4.287, 3.269, 21.431], [-1.613, 0.41, 21.43], [-5.615, 4.694, 22.754], [-2.946, 1.851, 22.724], [-10.95, 4.672, 22.858], [-8.281, 1.855, 22.758], [-0.305, 4.65, 22.785], [-13.668, 1.833, 22.844], [-8.295, 4.655, 22.787], [-5.638, 1.855, 22.727], [-13.665, 4.665, 22.855], [-10.949, 1.827, 22.847], [-2.97, 4.694, 22.758], [-0.319, 1.853, 22.756]]}}, {"contact_face": "(110)", "contact_strains_percent": [5.1, 5.1], "area_angstrom2": 45.3, "formula": "Be28Ni18Si30Te28", "electron_barrier_eV": 1.41, "hole_barrier_eV": 1.0, "interface_energy_J_per_m2": 1.05, "k_mesh": [4, 4, 1], "largest_force_eV_per_angstrom": 0.081, "relaxation_settled": true, "thickest_mixed_layer_angstrom": 0.0, "contact_atoms": 48, "contact_atoms_over_3.6_angstrom_from_the_semiconductors": 36, "structure_from_the_learned_potential": {"lattice_angstrom": [[4.002, 5.66, 0.0], [-4.002, 5.66, 0.0], [-0.027, -5.676, 42.619]], "species": ["Ni", "Ni", "Si", "Si", "Si", "Si", "Si", "Ni", "Ni", "Ni", "Si", "Si", "Be", "Be", "Te", "Te", "Te", "Te", "Be", "Be", "Be", "Be", "Te", "Te", "Te", "Te", "Be", "Be", "Te", "Te", "Be", "Be", "Te", "Te", "Be", "Be", "Te", "Te", "Be", "Be", "Te", "Te", "Be", "Be", "Te", "Te", "Be", "Be", "Te", "Te", "Be", "Be", "Te", "Te", "Be", "Be", "Be", "Be", "Te", "Te", "Be", "Be", "Te", "Te", "Te", "Te", "Be", "Be", "Si", "Si", "Ni", "Ni", "Ni", "Si", "Si", "Si", "Si", "Si", "Ni", "Ni", "Si", "Si", "Ni", "Ni", "Si", "Si", "Si", "Si", "Ni", "Ni", "Si", "Si", "Si", "Si", "Ni", "Ni", "Si", "Si", "Si", "Si", "Ni", "Ni", "Si", "Si"], "cartesian_positions_angstrom": [[2.009, 8.451, -15.922], [-1.991, 8.545, -15.764], [-0.011, 7.222, -15.717], [0.033, 1.562, -15.723], [0.179, 9.896, -15.688], [-0.165, 4.232, -15.679], [2.012, 4.534, -14.189], [0.108, 5.789, -14.013], [3.914, 5.79, -14.019], [-1.989, 4.383, -14.038], [2.01, 7.181, -13.966], [-1.993, 6.927, -13.892], [-1.998, 8.374, -12.121], [2.004, 8.418, -12.098], [-0.024, 4.24, -11.962], [0.031, 9.903, -11.965], [-1.997, 7.078, -10.022], [2.004, 7.072, -10.041], [0.007, 11.338, -9.965], [-0.001, 5.677, -9.964], [2.002, 8.478, -8.01], [-2.0, 8.485, -8.003], [0.004, 9.899, -8.004], [0.001, 4.239, -8.003], [-2.001, 7.075, -6.004], [2.001, 7.075, -6.004], [-4.002, 5.66, -6.004], [0.0, 5.66, -6.004], [0.0, 9.905, -4.002], [0.0, 4.245, -4.002], [-2.001, 8.49, -4.002], [-2.001, 2.83, -4.002], [-2.001, 7.075, -2.001], [2.001, 7.075, -2.001], [0.0, 0.0, -2.001], [0.0, 5.66, -2.001], [0.0, 9.905, 0.0], [0.0, 4.245, 0.0], [2.001, 2.83, 0.0], [-2.001, 2.83, 0.0], [-2.001, 7.075, 2.001], [2.001, 7.075, 2.001], [-4.002, 5.66, 2.001], [0.0, 5.66, 2.001], [0.0, 9.905, 4.002], [0.0, 4.245, 4.002], [2.001, 2.83, 4.002], [-2.001, 2.83, 4.002], [-2.001, 7.075, 6.004], [2.001, 7.075, 6.004], [-4.002, 5.66, 6.004], [0.0, 5.66, 6.004], [-0.001, 4.243, 8.01], [-0.001, 9.902, 8.013], [2.0, 8.489, 7.994], [-2.005, 8.489, 7.993], [-0.004, 5.654, 10.007], [-0.004, 11.311, 10.014], [-2.004, 7.069, 9.999], [1.998, 7.069, 10.0], [-2.011, 8.507, 11.961], [2.001, 8.508, 11.962], [-0.004, 4.247, 12.026], [-0.004, 9.901, 12.04], [-2.037, 7.072, 13.961], [2.025, 7.072, 13.962], [-0.007, 11.244, 14.097], [-0.007, 5.547, 14.125], [-0.013, 4.095, 15.896], [-0.012, 10.007, 15.967], [-0.01, 1.546, 16.034], [1.89, 8.614, 16.018], [-1.916, 8.617, 16.016], [-0.013, 7.356, 16.19], [2.159, 7.061, 17.689], [-2.187, 7.06, 17.68], [-1.991, 4.383, 17.726], [1.971, 4.387, 17.722], [-0.011, 5.708, 17.77], [-0.012, 11.277, 17.924], [-0.014, 9.811, 19.625], [-0.01, 4.212, 19.565], [2.015, 8.525, 19.581], [-2.038, 8.522, 19.566], [-0.011, 7.186, 19.542], [-0.012, 1.523, 19.616], [-2.014, 7.019, 21.377], [1.99, 7.032, 21.397], [-0.011, 5.698, 21.4], [-0.016, 11.337, 21.442], [-2.011, 4.353, 21.401], [1.986, 4.352, 21.388], [-0.014, 9.847, 23.244], [-0.013, 4.199, 23.223], [1.99, 8.527, 23.224], [-2.018, 8.506, 23.181], [-0.011, 7.181, 23.223], [-0.016, 1.52, 23.237], [-2.018, 6.971, 24.994], [1.988, 7.036, 25.056], [0.01, 5.688, 25.042], [-0.041, 11.344, 25.057], [-2.016, 4.35, 25.083], [1.986, 4.348, 25.008]]}, "structure_relaxed_in_r2scan": {"lattice_angstrom": [[4.002, 5.66, 0.0], [-4.002, 5.66, 0.0], [-0.028, -5.69, 42.563]], "species": ["Ni", "Ni", "Si", "Si", "Si", "Si", "Si", "Ni", "Ni", "Ni", "Si", "Si", "Be", "Be", "Te", "Te", "Te", "Te", "Be", "Be", "Be", "Be", "Te", "Te", "Te", "Te", "Be", "Be", "Te", "Te", "Be", "Be", "Te", "Te", "Be", "Be", "Te", "Te", "Be", "Be", "Te", "Te", "Be", "Be", "Te", "Te", "Be", "Be", "Te", "Te", "Be", "Be", "Te", "Te", "Be", "Be", "Be", "Be", "Te", "Te", "Be", "Be", "Te", "Te", "Te", "Te", "Be", "Be", "Si", "Si", "Ni", "Ni", "Ni", "Si", "Si", "Si", "Si", "Si", "Ni", "Ni", "Si", "Si", "Ni", "Ni", "Si", "Si", "Si", "Si", "Ni", "Ni", "Si", "Si", "Si", "Si", "Ni", "Ni", "Si", "Si", "Si", "Si", "Ni", "Ni", "Si", "Si"], "cartesian_positions_angstrom": [[2.011, 8.479, -15.896], [-1.988, 8.582, -15.749], [-0.01, 7.255, -15.723], [0.035, 1.598, -15.729], [0.18, 9.913, -15.702], [-0.159, 4.25, -15.696], [2.013, 4.652, -14.319], [0.115, 5.809, -14.017], [3.912, 5.811, -14.023], [-1.99, 4.445, -14.008], [2.012, 7.205, -13.974], [-1.99, 6.946, -13.885], [-2.001, 8.304, -12.094], [1.999, 8.389, -12.091], [0.002, 4.212, -11.97], [-0.001, 9.876, -11.974], [-2.001, 7.056, -9.99], [2.0, 7.069, -10.015], [-0.0, 11.322, -9.981], [-0.001, 5.659, -9.979], [2.001, 8.482, -8.01], [-2.001, 8.482, -8.001], [-0.002, 9.896, -7.996], [0.002, 4.235, -7.995], [-2.001, 7.075, -6.004], [2.001, 7.075, -6.004], [-4.002, 5.66, -6.004], [0.0, 5.66, -6.004], [0.0, 9.905, -4.002], [0.0, 4.245, -4.002], [-2.001, 8.49, -4.002], [-2.001, 2.83, -4.002], [-2.001, 7.075, -2.001], [2.001, 7.075, -2.001], [0.0, 0.0, -2.001], [0.0, 5.66, -2.001], [0.0, 9.905, 0.0], [0.0, 4.245, 0.0], [2.001, 2.83, 0.0], [-2.001, 2.83, 0.0], [-2.001, 7.075, 2.001], [2.001, 7.075, 2.001], [-4.002, 5.66, 2.001], [0.0, 5.66, 2.001], [0.0, 9.905, 4.002], [0.0, 4.245, 4.002], [2.001, 2.83, 4.002], [-2.001, 2.83, 4.002], [-2.001, 7.075, 6.004], [2.001, 7.075, 6.004], [-4.002, 5.66, 6.004], [0.0, 5.66, 6.004], [-0.002, 4.239, 8.0], [-0.002, 9.904, 8.008], [1.998, 8.485, 8.004], [-2.002, 8.485, 8.003], [-0.003, 5.646, 10.002], [-0.004, 11.308, 10.017], [-2.002, 7.062, 9.998], [1.996, 7.062, 9.999], [-2.006, 8.483, 11.987], [1.996, 8.484, 11.989], [-0.005, 4.22, 11.993], [-0.006, 9.893, 12.022], [-2.006, 7.034, 13.982], [1.991, 7.036, 13.984], [-0.009, 11.209, 14.104], [-0.007, 5.461, 14.104], [-0.011, 4.103, 15.901], [-0.01, 10.022, 15.99], [-0.012, 1.599, 16.03], [1.888, 8.624, 16.039], [-1.91, 8.624, 16.036], [-0.013, 7.468, 16.342], [2.16, 7.064, 17.72], [-2.183, 7.064, 17.716], [-1.988, 4.408, 17.749], [1.968, 4.406, 17.745], [-0.01, 5.733, 17.77], [-0.011, 11.289, 17.917], [-0.012, 9.808, 19.623], [-0.009, 4.225, 19.577], [2.023, 8.535, 19.585], [-2.045, 8.533, 19.578], [-0.012, 7.213, 19.568], [-0.01, 1.546, 19.641], [-2.022, 7.006, 21.374], [1.998, 7.023, 21.391], [-0.009, 5.706, 21.4], [-0.017, 11.338, 21.431], [-2.008, 4.376, 21.398], [1.982, 4.377, 21.384], [-0.022, 9.834, 23.214], [-0.004, 4.191, 23.196], [1.991, 8.534, 23.19], [-2.019, 8.505, 23.16], [-0.007, 7.205, 23.191], [-0.02, 1.545, 23.206], [-2.016, 6.97, 24.963], [1.989, 7.048, 25.009], [0.02, 5.7, 25.002], [-0.046, 11.356, 25.01], [-2.014, 4.378, 25.02], [1.988, 4.372, 24.947]]}}], "notes_on_the_results": {"notes": ["in cell 1 the two interfaces together are rich in the semiconductor's anions, as the search could choose among a face's endings and add atoms; a real contact with fewer to draw on could have another barrier", "the search could add or remove atoms at the chemical potentials given, as if from a reservoir, and the interface energy includes what that gained; had the two crystals been their only source, with pure elements left over, the same cells would give 1.47 J/m², or less if those elements reacted in turn"]}, "run_times": ["structure search with the learned potential PET-MAD, 4 runs (104 to 199 atoms): 491 to 1,900 s each on 16 vCPUs (AMD EPYC).", "r²SCAN relaxation in our DFT code, 3 runs (104 to 199 atoms): 90 to 249 s each on 16 vCPUs (AMD EPYC, Intel Xeon).", "r²SCAN single point in our DFT code (196 atoms): 1,751 s on 16 vCPUs (Intel Xeon).", "r²SCAN single point in our DFT code (199 atoms): 341 s on 60 vCPUs (Intel Xeon).", "r²SCAN single point in our DFT code (104 atoms): 181 s on 16 vCPUs (Intel Xeon)."]}